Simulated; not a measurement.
{"formula": "ZnAl4S7", "space_group": "Pmn2_1", "property": "band gap", "method": {"name": "HSE06, without phonons or spin–orbit coupling, but for the values that name the coupling", "program": "dft"}, "notes": ["HSE06's band edges were sought on its k-mesh, at points where the ground state's bands lie at or near their edges, and where its own levels pointed to a narrower gap. So a place that symmetry doesn't fix is usually taken from those bands, and is only rough.", "Coordinates of k are in the reciprocal axes of the conventional cell."], "structure": {"cell": {"a": 14.886, "b": 6.386, "c": 6.079}, "sites": [["Zn", "2a", 0, 0.2528, 0], ["Al", "4b", 0.1247, 0.3486, 0.4617], ["Al", "4b", 0.2431, 0.8255, 0.4611], ["S", "2a", 0, 0.166, 0.3577], ["S", "4b", 0.1219, 0.6708, 0.3404], ["S", "4b", 0.1299, 0.3292, 0.8344], ["S", "4b", 0.2473, 0.1646, 0.3388]], "relaxed_in": "r²SCAN+rVV10", "starting_structure": "a calculated one from the Materials Project"}, "values": {"band_gap_eV": 4.19, "gap_type": "indirect", "valence_top_at": "zone-boundary point k = (0, 0.5, 0)", "conduction_bottom_at": "near k = (0, 0.5, 0.37)", "least_direct_gap_eV": 4.3, "least_direct_gap_at": "Γ", "band_gap_with_spin_orbit_eV": 4.19}, "ground_state": {"method": "r²SCAN+rVV10", "program": "dft", "energy_above_hull_meV_per_atom": 102, "band_gap_eV": 3.5, "magnetic_order": "none"}, "notes_on_the_results": {"notes": ["Spin–orbit coupling doesn't change the gap in r²SCAN on this structure, and so is taken not to change HSE06's."], "on_the_method": {"known_error": "In our tests on crystals other than halides to which it gave 4 to 6 eV, HSE06 missed 14 measured band gaps by 0.4 eV on average, nearly always too narrow, and 28 edges of absorption by as much, either way."}}, "run_times": {"this_property": ["HSE06 single point with band energies (24 atoms, 12 k-points, bands at 11 k-points): 62 s on 16 vCPUs (AMD EPYC).", "r²SCAN single point (24 atoms, 18 k-points): 14 s on 4 vCPUs (Intel Xeon 6975P-C).", "r²SCAN single point (24 atoms, 72 k-points): 23 s on 16 vCPUs (AMD EPYC).", "r²SCAN single point with band energies, 3 runs (24 atoms, 18 k-points): from 61 s (bands at 20 k-points) to 2.8 min (bands at 39 k-points) on 4 vCPUs, summing to 4.9 min.", "r²SCAN+SOC single point with band energies (24 atoms, 18 k-points, with a search for the band edges over many further k-points): 2.6 min on 16 vCPUs (AMD EPYC).", "Together these used 86 vCPU-minutes.", "Of these, the runs added for a study of the band edges with spin–orbit coupling (methods run: r²SCAN, r²SCAN+SOC) used 69 vCPU-minutes.", "A calculation may also rest on runs that weren't added for it."]}}